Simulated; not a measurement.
{"fragment": "O", "formula": "O", "covered_by": "O*, 20 in the cell, or 13.7 a nm²", "face": "θ-CuAl₂(001)", "about": "Part of a network of reactions for the thermal atomic layer deposition of CuAl2 on itself. The slab was cut from the crystal at rev-vdW-DF2's lattice (a = 6.044, c = 4.870 Å), and is 7.1 Å thick, with its lowest 55% of atoms held and Al outermost. In rev-vdW-DF2 it had the lowest surface energy of 29 endings of 9 low-index faces that aren't polar, each in its smallest cell, at chemical potentials midway between those of the film's equilibria with its two neighbouring solids. In rev-vdW-DF2's tests of this slab with Cl, CO and an adatom, a finer k-mesh than the energies' moved an energy of adsorption by up to 0.07 eV (5.8%), a wider cell (where the site was the same) by 0.02 eV (1.8%), and more held layers by 0.10 eV (8.0%), where the percentages are of those energies' mean size. The film is taken to be this form of the crystal, though it may grow in another, or be amorphous.", "method": "Plane-wave PAW DFT in our DFT code. rev-vdW-DF2 made the structures and vibrations, from starts that learned potentials proposed, and r²SCAN+rVV10, optB88-vdW and RPBE are single points on those structures. optB88-vdW is close kin to rev-vdW-DF2, so their agreement shows little. RPBE has no dispersion, so it binds large fragments too weakly, to the slab and to each other. A star marks what is adsorbed. Energies are electronic, with no zero-point energy unless they say so. PET-MAD ran with D3 dispersion. The slab is Al64Cu24, with its lowest 48 atoms held, in a cell of 1.46 nm² by 22.5 Å, with a dipole correction. Its k-mesh is 3×3 for structures and 3×3 for energies, which are extrapolated from a Gaussian smearing of 0.2 eV. Each energy had a search for lower electronic states. rev-vdW-DF2's also tested for a magnet, and the other methods have spin only where it found one. In a bond or a structure the slab's atoms are marked (s) and the layer's (l), and z is from the slab's highest atom under the layer alone. Atoms count as bonded within 1.22 times the sum of their covalent radii plus 0.1 Å, and hollows of different stacking aren't told apart. Wavenumbers are with the slab held still, so by the reduced mass the stretch of a bond to one of its atoms is too low, by up to about half where that atom is much the lighter. The layer is held still too, so the stretch of a heavy atom's bond to one of its light atoms can be several times too low. The layer's copies are spectators, and whatever the equation names is added to them. Every structure has that same count, which stay whole on the slab but are arranged anew, and its energy is taken against the layer alone, as its own search arranged it, which needn't be the lowest way. What is added can squeeze the spectators into the rest of a small cell, which can cost more than on a wide face at this coverage. Only a metal atom that is added, bare or in a complex, may bond to spectators, and not if one of its ligands is their like. Any other bond to one counts as another species, and so as another step. Whether such a layer would form, or last at a process's temperature, isn't tested here.", "the_layer_alone_in_rev-vdW-DF2": {"copies_by_their_bonds": {"O to 3 Al": 12, "O to 2 Al and 1 Cu": 6, "O to 2 Al": 2}, "copies_under_a_slab_atom": 3, "it_rebuilds_the_face": "It moves atoms of the slab by up to about 1.8 Å."}, "known_errors": ["Against 9 binding energies of H, O and small molecules on Ru, Rh and Ir, derived from measurements, the mean absolute error was 0.33 eV (29% of the mean size) in rev-vdW-DF2, 0.49 (43%) in r²SCAN+rVV10, 0.33 (29%) in optB88-vdW and 0.29 (25%) in RPBE. In rev-vdW-DF2, all of them were too strong. RPBE's error is mostly that of NH₃ and two alkanes, which it binds too weakly or not at all. In rev-vdW-DF2, 7 differences between them of over 0.2 eV (0.61 on average) were 25% off, and 100% had the right sign. So rev-vdW-DF2 missed our pass mark (0.2 eV and 25%, with differences under 50% off and 85% right in sign). Trends between faces are barely tested. No measured case had a halogen, a precursor or a large ligand, or was on Mo or a compound.", "That check is of clean faces. Among spectators only two values were checked, water's binding among O on Ru and CO's barrier to burning among O on Rh (with 0.44 of a layer, against the measured 0.5), and the mean absolute error was 0.18 eV (20% of the mean size) in rev-vdW-DF2, 0.33 (37%) in r²SCAN+rVV10, 0.18 (21%) in optB88-vdW and 0.27 (30%) in RPBE. These are too few for a pass.", "A lower arrangement may exist. A fragment that is no step's reactant has seldom had such a start.", "Of 161 random states and tops on covered faces, a search twice as long from another seed found one lower by over 0.1 eV for 29 (18%), by 1.12 eV at most, and only a higher one for 25. It found one for 1 of the 2 that had none.", "In 14 random cases with no spin in the narrower cells, VASP's r²SCAN+rVV10 gave the saddles' heights over their two ends within 0.008 eV of this program's on average (1.0% of their mean size), and 0.04 eV at worst."], "search": "The learned potential PET-MAD relaxed 56 starts, and then 32 changes to the lowest. Some were set aside, as two spectators came within bonding distance (6 starts). Another learned potential relaxed the lowest again. DFT relaxed 2 of the proposed structures.", "reaction": "H2O(g) → O* + H2(g)", "its_energy_eV": {"covered": {"r²SCAN+rVV10": -2.03, "optB88-vdW": -1.9, "RPBE": -0.97, "signs": "agree"}, "clean": {"rev-vdW-DF2": -2.11, "r²SCAN+rVV10": -2.21, "optB88-vdW": -2.29, "RPBE": -1.74}}, "rise_from_the_clean_face_eV": {"r²SCAN+rVV10": 0.18, "optB88-vdW": 0.39, "RPBE": 0.78, "signs": "agree"}, "in_rev-vdW-DF2": {"bonded": "O to 3 Al", "bonded_on_the_clean_face": "O to 3 Al", "bonds_to_the_slab_Å": {"O1–Al(s)": [1.86, 1.89, 1.91]}, "bader_charge_e": -1.73, "work_function_eV": {"the_layer_alone": 4.27, "with_it": 4.1}, "wavenumbers_cm-1": "290 470 498", "to_the_nearest_spectators_Å": ["O1–O(l) 2.77", "O1–O(l) 2.84", "O1–O(l) 2.93"], "structure_Å": "O1 0.00 0.00 -0.63; Al(s) 1.68 -0.51 -1.26; Al(s) -1.28 -1.31 -1.16; Al(s) -0.19 1.88 -0.58; O(l) -2.74 -0.31 -0.90; O(l) 1.01 2.37 0.59; O(l) 2.75 0.92 -0.99"}, "notes_on_the_results": {"doubts": ["O*, with the layer, moves an atom of the slab by about 1.82 Å, so it doesn't simply lie on the face as that was cut."]}, "run_times": ["a search for a fragment's layers with the learned potential PET-MAD (120 atoms): 2,505 s on 16 vCPUs (AMD EPYC).", "anneals by molecular dynamics, and relaxations with a learned potential, and not DFT (108 atoms): 103 s on one shared H100.", "relaxations with a learned potential, and not DFT, 2 runs (108 to 109 atoms): 1 s each on one shared H100.", "rev-vdW-DF2 relaxation of a slab in our DFT code, 7 runs (108 to 109 atoms): 88 to 363 s each on 16 vCPUs (AMD EPYC, Intel Xeon).", "rev-vdW-DF2 single point on a slab in our DFT code, with a search for lower electronic states, 4 runs (108 to 109 atoms): 80 to 500 s each on 16 vCPUs (AMD EPYC, Intel Xeon).", "a search for a fragment's poses with the learned potential PET-MAD (89 atoms): 74 s on 16 vCPUs (AMD EPYC).", "a search for a fragment's poses among spectators with the learned potential PET-MAD (109 atoms): 531 s on 16 vCPUs (Intel Xeon).", "r²SCAN+rVV10 single point on a slab in our DFT code, with a search for lower electronic states, 2 runs (108 to 109 atoms): 123 to 152 s each on 16 vCPUs (AMD EPYC).", "optB88-vdW single point on a slab in our DFT code, with a search for lower electronic states, 2 runs (108 to 109 atoms): 47 s each on 16 vCPUs (AMD EPYC).", "RPBE single point on a slab in our DFT code, with a search for lower electronic states, 2 runs (108 to 109 atoms): 36 to 40 s each on 16 vCPUs (AMD EPYC).", "rev-vdW-DF2 force constants of an adsorbate by finite differences in our DFT code (109 atoms): 488 s on 16 vCPUs (Intel Xeon)."]}